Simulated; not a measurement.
{"formula": "CaPtAu3", "space_group": "Cmcm", "property": "Mössbauer parameters", "of": {"nucleus": "197Au"}, "method": {"name": "r²SCAN", "program": "dft", "known_error": "Those of linear gold(I) were 11 to 38% too small, and those of square-planar gold(III) up to 1.9 mm/s off, most of all where the measured one is near zero."}, "notes": ["Spin–orbit coupling is left out, which can move the gradients at and beside Pt and Au. In our tests it moved some heavy elements' by next to nothing, and Bi's in Bi₂Se₃ by over half.", "Where the asymmetry is near 1, the signs and Vzz's axis say little.", "The line was fitted to shifts from −1.47 to +2.45 mm/s, so one outside that range may be further off."], "structure": {"cell": {"a": 5.518, "b": 13.428, "c": 5.45}, "sites": [["Ca", "4c", 0, 0.4088, 0.25], ["Pt", "4a", 0, 0, 0], ["Au", "4c", 0, 0.8193, 0.25], ["Au", "8g", 0.2458, 0.6441, 0.25]], "relaxed_in": "r²SCAN", "starting_structure": "a calculated one from the Alexandria database"}, "values": {"sites": {"Au1": {"isomer_shift_mm_per_s": null, "quadrupole_splitting_mm_per_s": 3.74, "Vzz_1e21_V_per_m2": 30.9, "asymmetry": 0.96, "Vzz_axis": "along a"}, "Au2": {"isomer_shift_mm_per_s": null, "quadrupole_splitting_mm_per_s": -3.2, "Vzz_1e21_V_per_m2": -30.1, "asymmetry": 0.01, "Vzz_axis": "at 26° to its shortest bond (to Au)"}}}, "ground_state": {"method": "r²SCAN", "program": "dft", "energy_above_hull_meV_per_atom": 57, "magnetic_order": "none"}, "notes_on_the_results": {"notes": ["The parameters are for atoms at rest. Velocities are for the γ ray of 77.3 keV. The splitting has the sign of eQVzz, for the ground level's tabulated quadrupole moment Q of +547 mb (Stone, IAEA, INDC(NDS)-0833, 2021). A site's number counts its element's sites in the structure's order.", "At Au1 the isomer shift comes out as +2.54 mm/s.", "At Au2 the isomer shift comes out as +2.32 mm/s.", "By Löwdin's projections in the DFT code, Au1's d orbitals hold 9.73 electrons, and dxy + dx²−y² − (dxz + dyz)/2 − dz² is 0.00, with z along the axis of Vzz; Au2's d orbitals hold 9.71 electrons, and dxy + dx²−y² − (dxz + dyz)/2 − dz² is +0.05, with z along the axis of Vzz. These counts move charge from anions to cations, so they compare only between sites with like neighbours, and to about 0.03 electron. A positive imbalance makes Vzz more positive, but uneven p orbitals, which aren't counted, often outweigh it.", "The isomer shift is against a source in Pt, from the density at the nucleus by a straight line that is fitted to the measured shifts of 12 sites. It misses those by nearly a fifth of their range, so the shift isn't given as a value."]}, "run_times": {"this_property": ["r²SCAN single point with electric field gradients (10 atoms, 1,944 k-points): 49 s on 16 vCPUs (Intel Xeon).", "r²SCAN single point with electric field gradients on a coarser k-mesh as a check (10 atoms, 900 k-points): 75 s on 4 vCPUs (Intel Xeon).", "r²SCAN single point (10 atoms, 480 k-points): 36 s on 4 vCPUs (AMD EPYC).", "Together these used 20 vCPU-minutes."]}}